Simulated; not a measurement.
{"formula": "K2NaLaF6", "space_group": "P2_1/c", "property": "Bader charges", "method": {"name": "r²SCAN, with Bader's analysis of the density", "program": "our DFT code", "known_error": "In our tests on over 100 crystals, our DFT code's and VASP's mean charges of an element differed by 0.01 e in the median, and by about 0.3 e at most, in perchlorates, where our DFT code's match a calculation with all the electrons."}, "notes": ["A Bader charge is not an oxidation state: in a salt it's usually smaller, and in an alloy it also counts how the atoms share the space.", "Our own script averages the atoms' charges, and gives any maximum of the density on a bond between two like atoms of a non-metal or metalloid to those atoms.", "The remaining notes are on the crystal's structure and ground state.", "The gap of a halide in r²SCAN is typically 25 to 35% too narrow, by our tests."], "structure": {"cell": {"a": 6.224, "b": 6.39, "c": 10.675, "beta": 124.02}, "sites": [["K", "4e", 0.2257, 0.0527, 0.746], ["Na", "2a", 0, 0, 0], ["La", "2d", 0.5, 0, 0.5], ["F", "4e", 0.1498, 0.2055, 0.4462], ["F", "4e", 0.234, 0.7096, 0.4398], ["F", "4e", 0.3561, 0.0437, 0.2485]], "relaxed_in": "r²SCAN", "starting_structure": "a calculated one from the Alexandria database"}, "values": {"mean_charges_e": {"K": 0.89, "Na": 0.91, "La": 2.3, "F": -0.83}, "mean_basin_volumes_Å3": {"K": 19.8, "Na": 8.2, "La": 18.9, "F": 18.2}}, "ground_state": {"method": "r²SCAN", "program": "our DFT code", "energy_above_hull_meV_per_atom": 76, "magnetic_order": "none"}, "run_times": {"this_property": ["Our DFT code, r²SCAN single point with Bader charges (20 atoms, 120 k-points): 11 s on 16 vCPUs (Intel Xeon)."]}}